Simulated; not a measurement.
{"step": "SiCl4* → SiCl3* + Cl*", "covered_by": "Cl*, 6 in the cell, or 4.8 a nm²", "face": "tetragonal WSi₂(112)", "about": "Part of a network of reactions for the thermal atomic layer deposition of WSi2 on itself. The slab was cut from the crystal at rev-vdW-DF2's lattice (a = 3.226, c = 7.858 Å), and is 8.4 Å thick, with its lowest 57% of atoms held and Si outermost. In rev-vdW-DF2 it had the lowest surface energy of 19 endings of 9 low-index faces that aren't polar, each in its smallest cell, at chemical potentials midway between those of the film's equilibria with its two neighbouring solids. In rev-vdW-DF2's tests of this slab with Cl, CO and an adatom, a finer k-mesh than the energies' moved an energy of adsorption by up to 0.005 eV (0.3%), a wider cell (where the site was the same) by 0.04 eV (2.4%), and more held layers by 0.09 eV (5.5%), where the percentages are of those energies' mean size. Its outer atoms shift off their symmetric places, in patterns that lie within 0.02 eV a cell of one another. The film is taken to be this form of the crystal, though it may grow in another, or be amorphous.", "method": "Plane-wave PAW DFT in our DFT code. rev-vdW-DF2 made the structures and vibrations, from starts that learned potentials proposed, and r²SCAN+rVV10, optB88-vdW and RPBE are single points on those structures. optB88-vdW is close kin to rev-vdW-DF2, so their agreement shows little. RPBE has no dispersion, so it binds large fragments too weakly, to the slab and to each other. A star marks what is adsorbed. Energies are electronic, with no zero-point energy unless they say so. PET-MAD ran with D3 dispersion. The slab is W24Si60, with its lowest 48 atoms held, in a cell of 1.24 nm² by 27.5 Å, with a dipole correction. Its k-mesh is 2×2 shifted for structures and 3×3 for energies, which are extrapolated from a Gaussian smearing of 0.2 eV. Each energy had a search for lower electronic states. rev-vdW-DF2's also tested for a magnet, and the other methods have spin only where it found one. In a bond or a structure the slab's atoms are marked (s) and the layer's (l), and z is from the slab's highest atom under the layer alone. Atoms count as bonded within 1.22 times the sum of their covalent radii plus 0.1 Å, and hollows of different stacking aren't told apart. Wavenumbers are with the slab held still, so by the reduced mass the stretch of a bond to one of its atoms is too low, by up to about half where that atom is much the lighter. The layer is held still too, so the stretch of a heavy atom's bond to one of its light atoms can be several times too low. The layer's copies are spectators, and whatever the equation names is added to them. Every structure has that same count, which stay whole on the slab but are arranged anew, and its energy is taken against the layer alone, as its own search arranged it, which needn't be the lowest way. What is added can squeeze the spectators into the rest of a small cell, which can cost more than on a wide face at this coverage. Only a metal atom that is added, bare or in a complex, may bond to spectators, and not if one of its ligands is their like. Any other bond to one counts as another species, and so as another step. Whether such a layer would form, or last at a process's temperature, isn't tested here. Each reactant and product is at its lowest found, in a cell of its own with the whole layer. But SiCl4* was sought by landing the free molecule, so a lower form may lie behind a barrier. A path may pass through such a form, and the values still count from the given one.", "the_layer_alone_in_rev-vdW-DF2": {"copies_by_their_bonds": {"Cl to 1 Si": 6}}, "search": "The learned potential PET-MAD began 18 scans and 40 guesses with the bonds half made, tried tops in 96 further arrangements of the spectators, and refined the lowest. DFT tried 2 of its lowest paths, and a lower one may exist. Moves between sites, of the spectators too, are taken to be faster than the step.", "known_errors": ["Against 15 barriers of small molecules on Ru, Rh, Ir and NiAl, derived from measurements (three are those of functionals that match molecular beams, one of them RPBE), the mean absolute error was 0.41 eV (46% of the mean size) in rev-vdW-DF2, 0.50 (55%) in r²SCAN+rVV10, 0.35 (39%) in optB88-vdW and 0.16 (18%) in RPBE. On average rev-vdW-DF2 put the 7 from the gas 0.56 eV (77%) too low, the 5 splittings on the surface 0.29 eV (31%) too low and the 3 recombinations 0.28 eV (22%) too high. In rev-vdW-DF2, 29 differences between them of over 0.2 eV (0.87 on average) were 58% off, and 86% had the right sign. So rev-vdW-DF2 missed our pass mark (0.2 eV and 25%, with differences under 50% off and 85% right in sign). RPBE met it. Trends between faces are barely tested. No measured case had a halogen, a precursor or a large ligand, or was on Mo or a silicide.", "That check is of clean faces. Among spectators only two values were checked, water's binding among O on Ru and CO's barrier to burning among O on Rh (with 0.44 of a layer, against the measured 0.5), and the mean absolute error was 0.18 eV (20% of the mean size) in rev-vdW-DF2, 0.33 (37%) in r²SCAN+rVV10, 0.18 (21%) in optB88-vdW and 0.27 (30%) in RPBE. These are too few for a pass.", "A lower arrangement may exist. A fragment that is no step's reactant has seldom had such a start.", "Of 161 random states and tops on covered faces, a search twice as long from another seed found one lower by over 0.1 eV for 29 (18%), by 1.12 eV at most, and only a higher one for 25. It found one for 1 of the 2 that had none.", "In 14 random cases with no spin in the narrower cells, VASP's r²SCAN+rVV10 gave the saddles' heights over their two ends within 0.008 eV of this program's on average (1.0% of their mean size), and 0.04 eV at worst."], "outcome": "The top is a saddle that was converged on DFT's forces, with a negative curvature along its mode. DFT relaxations from its two sides gave the structures before and after it. Those could stop at 0.05 eV/Å, so either may be a shelf and no true minimum.", "top_above_the_reactants_eV": {"covered": {"r²SCAN+rVV10": 1.86, "optB88-vdW": 1.61, "RPBE": 2.99}, "clean": {"rev-vdW-DF2": 0.43, "r²SCAN+rVV10": 0.55, "optB88-vdW": 0.43, "RPBE": 0.76}}, "top_above_the_free_molecule_eV": {"covered": {"r²SCAN+rVV10": 1.57, "optB88-vdW": 1.24, "RPBE": 3.16, "signs": "agree"}, "clean": {"rev-vdW-DF2": 0.02, "r²SCAN+rVV10": 0.12, "optB88-vdW": -0.08, "RPBE": 0.99}}, "top_above_the_products_eV": {"covered": {"r²SCAN+rVV10": 2.03, "optB88-vdW": 1.88, "RPBE": 1.69}, "clean": {"rev-vdW-DF2": 1.95, "r²SCAN+rVV10": 2.19, "optB88-vdW": 1.95, "RPBE": 2.19}}, "reaction_energy_eV": {"covered": {"rev-vdW-DF2": -0.11, "r²SCAN+rVV10": -0.18, "optB88-vdW": -0.26, "RPBE": 1.3, "range": "1.56 eV, 337% of their mean size (0.15 eV without RPBE)", "signs": "differ, but only by RPBE's"}, "clean": {"rev-vdW-DF2": -1.52, "r²SCAN+rVV10": -1.64, "optB88-vdW": -1.52, "RPBE": -1.43}}, "rise_of_the_top_from_the_clean_face_eV": {"r²SCAN+rVV10": 1.45, "optB88-vdW": 1.33, "RPBE": 2.18, "signs": "agree"}, "rates": {"about": "By transition-state theory, at kT/h over the highest in free energy of the top and the two sides, with no tunnelling, diffusion or count of equivalent paths. Where two fragments meet, a constant is per site, and is to be multiplied by both coverages. The adsorbate's atoms vibrate harmonically on a rigid slab, with imaginary modes and those under 50 cm⁻¹ raised to that, which understates the entropy of what is loosely bound. They leave out the layer's own vibrations and the entropy of its arrangements.", "°C": [200, 300, 400], "forward": {"rev-vdW-DF2_zero_point_change_to_the_top_eV": -0.03, "rev-vdW-DF2_prefactor_over_the_top_at_300_°C_per_s": "8.4e+11", "log10_rate_constant_per_s": {"rev-vdW-DF2": [-5.6, -2.5, -0.4], "r²SCAN+rVV10": [-7.6, -4.2, -1.7], "optB88-vdW": [-5.0, -2.0, 0.1], "RPBE": [-19.7, -14.1, -10.2], "range": [14.7, 12.1, 10.3], "range_without_RPBE": [2.6, 2.2, 1.8]}}, "backward": {"rev-vdW-DF2_zero_point_change_to_the_top_eV": -0.02, "rev-vdW-DF2_prefactor_over_the_top_at_300_°C_per_s": "4.7e+12", "log10_rate_constant_per_s": {"rev-vdW-DF2": [-6.1, -2.8, -0.5], "r²SCAN+rVV10": [-8.8, -5.0, -2.4], "optB88-vdW": [-7.1, -3.6, -1.2], "RPBE": [-5.2, -2.0, 0.2], "range": [3.6, 3.0, 2.6], "range_without_RPBE": [2.7, 2.2, 1.9]}}, "from_the_gas": {"about": "Of an ideal gas that is trapped at every collision, and then either leaves or takes this step, on 15 sites a nm². It assumes a free way to where the path begins, which may be a ready hole in the layer, so the real chance may be orders of magnitude lower.", "collisions_per_site_and_s_at_10_Pa": [6200.0, 5600.0, 5200.0], "log10_chance_per_collision_if_the_way_in_is_free": {"rev-vdW-DF2": [-19.2, -16.4, -14.4], "r²SCAN+rVV10": [-20.9, -17.8, -15.6], "optB88-vdW": [-17.4, -14.9, -13.1], "RPBE": [-37.8, -31.8, -27.5], "range": [20.4, 16.9, 14.4], "range_without_RPBE": [3.5, 2.9, 2.5]}}}, "in_rev-vdW-DF2": {"apart": {"SiCl4*": "it lies clear of the slab", "Cl*": "Cl to 1 Si and 1 W", "SiCl3*": "Si to 1 Si"}, "along_the_path": {"before": {"eV_against_the_top_on_the_structures_mesh": -0.99, "parting_Si2–Cl4_Å": 2.04, "bonded": "it lies clear of the slab"}, "top": {"eV_against_the_top_on_the_structures_mesh": 0.0, "parting_Si2–Cl4_Å": 2.25, "bonded": "Si to 1 Si; Cl to 1 Si"}, "after": {"eV_against_the_top_on_the_structures_mesh": -0.51, "parting_Si2–Cl4_Å": 3.05, "bonded": "Si to 1 Si; Cl to 1 Si"}}, "at_the_top": {"bonds_to_the_slab_Å": {"Si2–Si(s)": [2.56], "Cl4–Si(s)": [2.48]}, "own_bonds_Å": {"Cl1–Si2": 2.11, "Si2–Cl3": 2.13, "Si2–Cl4": 2.25, "Si2–Cl5": 2.1}, "bader_charge_e": -0.4, "bader_charges_e": {"Cl1": -0.7, "Si2": 2.35, "Cl3": -0.69, "Cl4": -0.66, "Cl5": -0.71}, "work_function_eV": {"the_layer_alone": 5.74, "with_it": 6.07}, "wavenumbers_cm-1": "30i 34 54 60 70 88 131 141 200 218 236 278 409 457 504", "to_the_nearest_spectators_Å": ["Cl5–Cl(l) 3.38", "Cl3–Cl(l) 3.49", "Cl3–Cl(l) 3.55"], "structure_Å": "Cl1 0.00 0.00 4.59; Si2 0.12 0.61 2.58; Cl3 -1.74 1.63 2.63; Cl4 0.39 -1.55 1.99; Cl5 1.97 1.58 2.71; Si(s) 0.08 1.09 0.06; Si(s) 0.65 -1.34 -0.46; Cl(l) 3.57 4.48 2.06; Cl(l) -3.58 4.55 2.08; Cl(l) 0.01 4.67 2.07"}}, "notes": ["On the clean face, the saddle's mode hardly changes the reacting Cl–Si distance, so it's mainly another motion, such as a turn, a slide or an approach to the slab.", "In RPBE the reactant lies above the free molecule at this structure, so barriers and rates from that state mean little there."], "doubts": ["Some of these results are doubtful; see the notes after them."], "notes_on_the_results": {"doubts": ["Cl*, with the layer, moves an atom of the slab by about 1.35 Å, so it doesn't simply lie on the face as that was cut.", "SiCl3*, with the layer, moves an atom of the slab by about 1.38 Å, so it doesn't simply lie on the face as that was cut.", "The top, with the layer, moves an atom of the slab by about 0.89 Å, so it doesn't simply lie on the face as that was cut."]}, "run_times": ["a search for a fragment's layers with the learned potential PET-MAD (102 atoms): 2,910 s on 16 vCPUs (AMD EPYC).", "anneals by molecular dynamics, and relaxations with a learned potential, and not DFT (90 atoms): 103 s on one shared H100.", "relaxations with a learned potential, and not DFT (90 atoms): 1 s on one shared H100.", "rev-vdW-DF2 relaxation of a slab in our DFT code, 3 runs (90 atoms): 86 to 347 s each on 16 vCPUs (AMD EPYC, Intel Xeon).", "rev-vdW-DF2 single point on a slab in our DFT code, with a search for lower electronic states, 4 runs (90 to 95 atoms): 42 to 751 s each on 16 vCPUs (AMD EPYC, Intel Xeon).", "a search for a fragment's poses with the learned potential PET-MAD (89 atoms): 364 s on 16 vCPUs (AMD EPYC).", "a search for a step's saddles with the learned potential PET-MAD, 2 runs (89 to 95 atoms): 1,488 to 1,828 s each on 16 vCPUs (AMD EPYC).", "a search for a fragment's poses among spectators with the learned potential PET-MAD (95 atoms): 306 s on 16 vCPUs (AMD EPYC).", "rev-vdW-DF2 search for a saddle and its ends in our DFT code, with the learned potential PET-MAD choosing the steps (95 atoms): 592 s on 16 vCPUs (AMD EPYC).", "r²SCAN+rVV10 single point on a slab in our DFT code, with a search for lower electronic states, 2 runs (90 to 95 atoms): 107 to 257 s each on 16 vCPUs (AMD EPYC, Intel Xeon).", "optB88-vdW single point on a slab in our DFT code, with a search for lower electronic states, 2 runs (90 to 95 atoms): 39 to 90 s each on 16 vCPUs (AMD EPYC, Intel Xeon).", "RPBE single point on a slab in our DFT code, with a search for lower electronic states, 2 runs (90 to 95 atoms): 33 to 34 s each on 16 vCPUs (AMD EPYC).", "rev-vdW-DF2 force constants of an adsorbate by finite differences in our DFT code (95 atoms): 371 s on 16 vCPUs (AMD EPYC)."]}